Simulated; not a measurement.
{"formula": "Tl3ThF7", "space_group": "Cmcm", "property": "phonon spectrum", "method": {"name": "harmonic phonons by finite displacements in r²SCAN", "program": "The DFT code for the forces and phonopy 4.13 for the interpolation, with our own scripts for the force constants and sums", "known_error": "In our tests of r²SCAN on insulators without moments, the highest optical frequency at Γ, without any longitudinal shift, was typically 1.3% from the measured one (91 crystals) and the entropy at 298 K 1.2% (62), with nine in ten within about 6 and 4%, but one soft polar mode was 30% too low."}, "notes": ["The force constants are from frozen waves at 6 distinct wavevectors, on a superlattice that is at least 16 Å across.", "The LO–TO splitting is from Born charges and ε∞ found by perturbation theory with r²SCAN.", "The sums over the modes are given whether or not the crystal survives to each temperature, and leave out anharmonicity and thermal expansion.", "An instability between the calculated wavevectors could be missed, as could a weak one to a uniform strain.", "The Debye temperature is that of a Debye spectrum with the same mean frequency, and can lie far from the usual one, which rests on the sound waves.", "The dispersion's lines are in the reciprocal axes of the conventional cell, and run from Γ up to the wave that doubles the primitive cell. A point with * is interpolated, which is least sure for the lowest branches, and can make a real mode imaginary. At ζ = 0 the longitudinal modes have their shift for that direction. Only the lowest and the highest modes are listed, and … stands for the rest.", "Wavevectors q are in the reciprocal axes of the conventional cell. After ≡ comes the shortest equivalent one.", "The vibrations are calculated without spin–orbit coupling, which can shift them with such heavy atoms.", "The remaining notes are on the crystal's structure and ground state.", "Without spin–orbit coupling, the gap in r²SCAN of a halide of Tl or Pb is typically about 10% too narrow.", "With spin–orbit coupling a gap in r²SCAN is usually too narrow, so it needn't be nearer the real one than the gap without."], "caution": "The crystal's structure or ground state is in some doubt; see the notes after the results.", "values": {"has_imaginary_modes": false, "highest_frequency_cm-1": 473, "optical_frequencies_at_gamma_cm-1": [22, 24, 29, 30, 30, 30, 31, 33, 34, 35, 39, 39, 39, 40, 41, 42, 43, 45, 46, 46, 47, 48, 50, 50, 51, 51, 52, 53, 56, 59, 61, 66, 67, 69, 75, 76, 76, 76, 84, 91, 91, 92, 98, 98, 98, 104, 104, 106, 107, 107, 108, 108, 114, 117, 118, 118, 122, 126, 129, 129, 131, 134, 140, 144, 145, 149, 150, 152, 155, 156, 159, 161, 165, 165, 166, 170, 170, 177, 179, 184, 185, 188, 195, 199, 204, 204, 207, 218, 218, 235, 244, 244, 248, 250, 251, 252, 256, 259, 261, 265, 266, 268, 270, 273, 282, 284, 287, 291, 293, 294, 300, 304, 309, 315, 318, 320, 329, 336, 338, 346, 348, 351, 355, 370, 374, 443, 450, 467, 473], "frequencies_at_zone_boundary_cm-1": {"q = (1, 0, 0) ≡ (0, 1, 0)": [14, 14, 20, 24, 27, 27, 27, 29, 30, 32, 32, 33, 36, 38, 38, 39, 40, 40, 42, 42, 43, 44, 46, 47, 48, 49, 51, 52, 54, 54, 55, 56, 59, 61, 61, 67, 69, 74, 77, 78, 79, 81, 84, 92, 92, 94, 101, 103, 104, 109, 109, 110, 110, 111, 112, 115, 119, 120, 121, 121, 125, 127, 130, 133, 135, 141, 143, 144, 148, 149, 149, 151, 155, 158, 159, 160, 161, 163, 172, 174, 176, 180, 188, 189, 192, 194, 201, 207, 211, 214, 224, 235, 237, 240, 241, 245, 248, 252, 254, 262, 265, 265, 265, 266, 266, 268, 279, 282, 284, 287, 291, 294, 300, 304, 308, 309, 317, 323, 326, 329, 345, 347, 348, 350, 360, 366, 373, 373, 450, 450, 466, 473], "q = (1/2, 1/2, 0)": [18, 20, 21, 21, 26, 29, 30, 30, 32, 33, 35, 36, 38, 39, 39, 39, 40, 43, 43, 44, 45, 45, 48, 49, 49, 50, 50, 51, 54, 55, 55, 56, 59, 61, 65, 68, 69, 70, 76, 84, 85, 86, 87, 93, 93, 94, 97, 103, 103, 104, 105, 107, 111, 114, 114, 114, 114, 119, 120, 122, 127, 129, 130, 133, 142, 145, 145, 146, 146, 148, 150, 153, 155, 161, 162, 164, 165, 168, 174, 174, 176, 178, 178, 185, 187, 193, 196, 203, 211, 215, 216, 233, 235, 243, 244, 248, 249, 252, 252, 258, 259, 259, 259, 266, 268, 269, 271, 275, 283, 283, 290, 300, 308, 309, 310, 316, 323, 324, 325, 331, 345, 346, 347, 351, 355, 371, 372, 396, 443, 450, 466, 473], "q = (1, 0, 1/2) ≡ (0, 1, 1/2)": [18, 18, 25, 25, 28, 28, 30, 30, 31, 31, 36, 36, 37, 37, 41, 41, 41, 41, 44, 44, 46, 46, 49, 49, 50, 50, 50, 50, 55, 55, 63, 63, 71, 71, 72, 72, 72, 72, 74, 74, 85, 85, 88, 88, 97, 97, 102, 102, 105, 105, 109, 109, 110, 110, 116, 116, 119, 119, 124, 124, 128, 128, 131, 131, 136, 136, 140, 140, 144, 144, 146, 146, 159, 159, 162, 162, 166, 166, 178, 178, 183, 183, 186, 186, 189, 189, 198, 198, 214, 214, 226, 226, 232, 232, 246, 246, 255, 255, 260, 260, 262, 262, 265, 265, 277, 277, 283, 283, 290, 290, 302, 302, 303, 303, 310, 310, 315, 315, 336, 336, 338, 338, 354, 354, 355, 355, 373, 373, 457, 457, 468, 468], "q = (0, 0, 1/2)": [19, 19, 22, 22, 26, 26, 34, 34, 34, 34, 36, 36, 36, 36, 40, 40, 42, 42, 44, 44, 45, 45, 48, 48, 48, 48, 50, 50, 54, 54, 65, 65, 68, 68, 70, 70, 71, 71, 76, 76, 85, 85, 89, 89, 99, 99, 100, 100, 102, 102, 109, 109, 110, 110, 115, 115, 122, 122, 123, 123, 129, 129, 133, 133, 136, 136, 142, 142, 146, 146, 149, 149, 157, 157, 166, 166, 169, 169, 174, 174, 179, 179, 187, 187, 193, 193, 198, 198, 211, 211, 225, 225, 235, 235, 244, 244, 252, 252, 259, 259, 265, 265, 268, 268, 277, 277, 284, 284, 290, 290, 300, 300, 309, 309, 310, 310, 315, 315, 329, 329, 339, 339, 352, 352, 357, 357, 372, 372, 456, 456, 468, 468], "q = (1/2, 1/2, 1/2)": [21, 21, 26, 26, 30, 30, 30, 30, 32, 32, 36, 36, 39, 39, 40, 40, 44, 44, 45, 45, 46, 46, 46, 46, 52, 52, 54, 54, 58, 58, 61, 61, 64, 64, 71, 71, 75, 75, 77, 77, 85, 85, 93, 93, 96, 96, 104, 104, 105, 105, 108, 108, 110, 110, 113, 113, 117, 117, 118, 118, 129, 129, 131, 131, 136, 136, 142, 142, 150, 150, 152, 152, 157, 157, 163, 163, 164, 164, 172, 172, 179, 179, 184, 184, 191, 191, 201, 201, 209, 209, 226, 226, 234, 234, 241, 241, 255, 255, 257, 257, 264, 264, 272, 272, 273, 273, 280, 280, 283, 283, 304, 304, 309, 309, 316, 316, 320, 320, 335, 335, 348, 348, 351, 351, 356, 356, 371, 371, 456, 456, 468, 468]}, "dispersion_cm-1": {"(ζ, 0, 0)": {"ζ = 0": [0, 0, 0, 22, 26, 29, 30, 30, 30, 31, 33, 34, 35, 39, 39, 39, 40, "…", 404, 443, 450, 467, 473], "ζ = 1/2*": [15, 19, 21, 25, 26, 28, 29, 31, 32, 32, 34, 36, 39, 39, 39, "…", 392, 444, 450, 466, 473], "ζ = 1": [14, 14, 20, 24, 27, 27, 27, 29, 30, 32, 32, 33, 36, 38, 38, "…", 373, 450, 450, 466, 473]}, "(0, ζ, 0)": {"ζ = 0": [0, 0, 0, 22, 24, 29, 30, 30, 31, 33, 33, 34, 35, 39, 39, 39, 40, "…", 390, 443, 453, 467, 473], "ζ = 1/2*": [7, 12, 20, 21, 25, 28, 29, 30, 31, 31, 33, 36, 36, 38, 38, "…", 382, 446, 452, 467, 473], "ζ = 1": [14, 14, 20, 24, 27, 27, 27, 29, 30, 32, 32, 33, 36, 38, 38, "…", 373, 450, 450, 466, 473]}, "(0, 0, ζ)": {"ζ = 0": [0, 0, 0, 22, 24, 29, 30, 30, 30, 31, 33, 34, 35, 39, 39, 39, 40, "…", 374, 443, 450, 467, 473], "ζ = 1/4*": [13, 13, 22, 24, 27, 28, 31, 31, 31, 32, 34, 35, 37, 37, 39, "…", 374, 448, 454, 467, 472], "ζ = 1/2": [19, 19, 22, 22, 26, 26, 34, 34, 35, 35, 36, 36, 36, 36, 40, 40, 42, 42, 44, 44, 45, 45, 48, 48, 48, 48, 50, 50, 54, 54, "…", 352, 352, 357, 357, 372, 372, 456, 456, 468, 468]}}, "density_of_states": {"bin_width_cm-1": 25, "percent_of_modes": [3, 17, 10, 6, 10, 8, 7, 5, 3, 4, 7, 4, 5, 4, 4, 0, 0, 0, 3]}, "mean_frequency_cm-1": 166, "mean_frequency_by_element_cm-1": {"Tl": 51, "Th": 127, "F": 220}, "debye_temperature_of_the_mean_frequency_K": 318, "widest_gap_cm-1": 39, "branch_groups": [{"branches": 128, "range_cm-1": [0, 404], "kinetic_energy_percent": {"F": 63, "Tl": 28}}, {"branches": 2, "range_cm-1": [443, 457], "kinetic_energy_percent": {"F": 98}}, {"branches": 2, "range_cm-1": [466, 473], "kinetic_energy_percent": {"F": 99}}], "zero_point_energy_meV_per_atom": 30.8, "vibrational_free_energy_meV_per_atom": {"50 K": 29, "100 K": 23, "200 K": -2, "298 K": -37, "600 K": -187, "1000 K": -445}, "vibrational_entropy_J_per_K_mol_atoms": {"50 K": 7.7, "100 K": 16.6, "200 K": 29.8, "298 K": 38.7, "600 K": 55.5, "1000 K": 68.1}, "isochoric_heat_capacity_J_per_K_mol_atoms": {"50 K": 9.7, "100 K": 16.1, "200 K": 21.5, "298 K": 23.2, "600 K": 24.5, "1000 K": 24.8}, "isochoric_specific_heat_at_298_K_J_per_g_K": 0.261, "mean_on_site_force_constant_N_per_m": {"Tl": 41, "Th": 315, "F": 66}, "rms_displacement_along_one_axis_at_298_K_Å": {"Tl": 0.161, "Th": 0.09, "F": 0.15}, "rms_displacement_along_one_axis_at_0_K_Å": {"Tl": 0.045, "Th": 0.03, "F": 0.073}, "rms_displacement_by_axis_at_298_K_Å": {"Tl": {"a": 0.177, "b": 0.167, "c": 0.136}, "Th": {"a": 0.098, "b": 0.094, "c": 0.078}, "F": {"a": 0.161, "b": 0.152, "c": 0.137}}}, "structure": {"cell": {"a": 9.713, "b": 19.079, "c": 8.471}, "sites": [["Tl", "8f", 0, 0.1365, 0.0351], ["Tl", "8g", 0.1888, 0.9839, 0.25], ["Tl", "8g", 0.2309, 0.7577, 0.25], ["Th", "8f", 0, 0.3919, 0.5007], ["F", "4a", 0, 0, 0], ["F", "4c", 0, 0.323, 0.25], ["F", "4c", 0, 0.4514, 0.25], ["F", "4c", 0, 0.8608, 0.25], ["F", "8e", 0.3676, 0, 0], ["F", "8f", 0, 0.2766, 0.5664], ["F", "8g", 0.1281, 0.6054, 0.25], ["F", "16h", 0.2262, 0.3652, 0.0582]], "relaxed_in": "r²SCAN", "starting_structure": "a measured one from the Crystallography Open Database"}, "ground_state": {"method": "r²SCAN", "program": "dft", "energy_above_hull_meV_per_atom": 0, "magnetic_order": "none"}, "notes_on_the_results": {"notes": ["The optical frequencies at Γ are without the shift of the longitudinal modes, which takes none above the highest.", "The zone's boundary is listed only where a wave doubles the cell. The softest mode there has 64% of its kinetic energy on Tl, 18% on F and 18% on Th, and moves the atoms mostly along a. F moves furthest.", "The remaining notes are on the crystal's structure and ground state.", "The crystal's relaxation began in space group P2_1/m with 44 atoms in the primitive cell, and ended within 0.03 Å of the higher symmetry of space group Cmcm.", "Learned potentials relaxed some other structures of this formula and put them higher, and DFT didn't calculate them, so one may still be lower.", "The ground state's band edges weren't searched for again with spin–orbit coupling, so its gap with that may be too wide."]}, "run_times": {"this_property": ["r²SCAN single point, 177 runs: from 18 s (44 atoms, 32 k-points) to 2.5 min (88 atoms, 16 k-points) on 16 vCPUs, summing to 2.8 h.", "r²SCAN DFPT permittivity and Born charges with their ground state (44 atoms, 16 k-points, further k-points of its own for the field's response): 2.7 min on 16 vCPUs (AMD EPYC).", "phonopy, phonon spectrum and thermal properties from given force constants (44 atoms): 11 s on 4 vCPUs (AMD EPYC).", "phonopy, phonon density of states from given force constants (44 atoms): 5 s on 4 vCPUs (AMD EPYC).", "phonopy, phonon dispersion from given force constants (44 atoms): 2 s on 4 vCPUs (AMD EPYC).", "Together these used 46 vCPU-hours."]}}